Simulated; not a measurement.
{"material": "amorphous SiO₂/largely crystalline HfO₂ with an oxide layer of 75% Dy and 25% Na", "family": "dipole layers between amorphous silica and largely crystalline hafnia", "design": {"dopant": "Na", "codopant": "Dy", "share": 75}, "added_cations_1e14_per_cm2": {"Dy": 5.44, "Na": 1.81}, "method": "Learned potentials made this structure. NEP89 quenched the two films, and PET-MAD relaxed them, and then, with every mass set to 25 u, melted the middle of the stack at 5000 K, held it at 3200 K for 4.5 ps, cooled it to 1400 K in 9 ps and then to 100 K, and relaxed it. r²SCAN in our DFT code at 500 eV (PAW, Γ point, dipole correction) then relaxed it for up to 12 steps, towards 0.12 eV/Å. Atoms tagged 0 stayed where the potentials put them, and those tagged 2 moved as one body. The undoped stacks' and crystalline oxides' values were calculated beforehand in our DFT code, with the same PAW files. A threshold shift is the vacuum step of a blank, which is the same stack with a layer of HfO₂, less this stack's. The learned potential is poor for open 4f shells, so it melted Y in place of Dy, and only the DFT relaxation tells the two apart. There Dy is trivalent, with its 4f electrons held in the core, so their levels are left out of the gap.", "check_against_measurements": "This method missed its check: for six elements, differences between mean shifts were 0.32 V off, where 0.25 was allowed and predicting no change gives 0.44. That supports a large change's direction, and not its size. The other quantities are unchecked. Measured with Dy alone, in other stacks: about −0.25 V from a 1 nm cap, of which an unknown share reached the interface (Van Elshocht et al., Journal of Vacuum Science and Technology B 27, 209, 2009). No measured shift was compared for Na.", "limits": "There is no silicon channel, gate metal or fixed charge, and the layer was put at the interface by hand. The potentials have no explicit long-range electrostatics. PET-MAD's energies favour large dipoles more than r²SCAN's do, so it probably exaggerates differences between layers. The slab's free faces can set its gap. The melt's height is fixed by an assumed volume for each oxide, which the added thickness mostly repeats.", "note": "This is one small glass. Its step scatters from glass to glass by 0.6 to 1.2 V, depending on the layer, so only the mean of many is a prediction. A state's shares are as our DFT code divides it among the atoms, and another division would give other shares.", "caution": "Some of these results are doubtful; see the notes after them.", "zero_of_the_shifts": "The blank only adds HfO₂ to HfO₂, which should shift nothing, yet its vacuum step lies 0.26 ± 0.05 V from that of the stack with no layer, for an unknown cause. So the zero of these shifts is unsure by about that much, and those from the blank were mostly more negative than the measured ones.", "threshold_shift_of_all_cells_V": {"mean": -0.84, "standard_error": 0.089, "cells": 127, "mean_from_the_stack_with_no_layer": -0.579}, "r2SCAN": {"vacuum_step_hafnia_less_silica_eV": -1.171, "slab_gap_eV": 4.067, "highest_filled_state_shares": {"Si": 0.0, "O": 0.95, "Hf": 0.03, "Na": 0.0, "Dy": 0.01}, "lowest_empty_state_shares": {"Si": 0.4, "O": 0.56, "Hf": 0.03, "Na": 0.01, "Dy": 0.0}, "threshold_shift_V": 0.319, "largest_force_left_eV_per_angstrom": 0.094, "dopants": {"Dy": {"effective_coordination_number": 5.95, "oxygen_bond_angstrom": 2.287, "share_of_its_oxygens_on_Si": 0.48, "share_of_its_oxygens_on_Hf": 0.63}, "Na": {"effective_coordination_number": 4.33, "oxygen_bond_angstrom": 2.419, "share_of_its_oxygens_on_Si": 0.8, "share_of_its_oxygens_on_Hf": 0.3}}, "Si_O_Si_bridges": 40, "oxygens_on_one_Si": 15, "O_O_bonds": 0}, "structure_from_the_learned_potentials": {"cell_angstrom": [10.5, 10.5, 29.0], "elements": "Si O Si O O O O O O Si O O O O Si Si O Si O Si O O O O Si O Si Si O O Si O O Si Si Si O O O Si O Si O O O Si Si Si Si O O O O O O O O O O O Si Si O O Si O O Si O O O O O O O Hf Hf O O Hf O O O Hf O O Hf O Hf O O Hf O Hf O O Hf Hf O O Hf O O Hf O O O O Hf Hf Hf O O O O O Hf O Hf O O O O O O O O Hf Hf O O O Hf Hf Hf O O O O O O Hf Hf O Na Dy Dy Dy O O Dy O Dy O Dy O O O O Na O O", "tags": "000101000011010100011110011110011111011001010010000110010001110111100011112121111121212121212111112212112121222211122122222112111221221212221222111111111111111111", "positions_angstrom": [[9.522, 5.212, 6.59], [1.116, 10.161, 7.801], [8.882, 2.516, 6.583], [3.568, 0.129, 14.868], [2.77, 6.05, 5.758], [8.176, 5.99, 12.431], [8.828, 3.955, 5.806], [6.67, 3.954, 9.156], [2.35, 8.626, 5.876], [1.227, 9.735, 6.211], [1.986, 4.617, 10.099], [0.073, 6.145, 11.194], [7.623, 1.512, 6.316], [5.453, 8.74, 16.149], [9.323, 7.994, 6.53], [3.372, 4.481, 9.322], [2.025, 3.406, 5.495], [4.542, 7.228, 9.041], [2.175, 1.933, 7.546], [4.84, 0.961, 14.362], [9.544, 1.252, 11.724], [0.768, 1.699, 9.778], [1.631, 1.249, 12.323], [5.944, 7.46, 8.222], [6.15, 8.318, 6.842], [5.027, 10.341, 11.263], [1.146, 4.936, 11.462], [9.082, 8.664, 9.225], [2.854, 0.139, 9.644], [8.635, 5.38, 7.958], [1.447, 2.0, 6.089], [7.63, 9.865, 11.793], [6.111, 2.58, 11.272], [7.0, 8.29, 16.214], [8.947, 6.132, 11.046], [0.541, 1.906, 11.395], [1.71, 0.561, 5.368], [4.196, 3.132, 9.645], [4.436, 2.284, 13.425], [3.375, 7.465, 6.326], [9.518, 6.581, 5.748], [5.527, 3.281, 12.678], [7.717, 8.217, 6.422], [4.331, 5.774, 9.738], [3.365, 7.484, 7.951], [2.111, 4.739, 6.472], [3.614, 9.71, 10.751], [8.258, 4.146, 8.933], [6.875, 0.624, 7.482], [3.033, 4.495, 7.767], [9.944, 7.774, 8.036], [6.686, 3.428, 13.863], [9.976, 9.496, 13.098], [5.924, 9.937, 6.935], [8.842, 2.826, 8.181], [9.81, 9.551, 10.35], [4.935, 7.755, 5.871], [0.576, 4.932, 6.97], [10.242, 9.147, 5.842], [2.805, 9.049, 11.997], [9.224, 10.127, 11.814], [5.76, 2.694, 9.632], [5.98, 1.523, 8.475], [8.445, 7.407, 10.094], [6.1, 9.61, 12.314], [8.768, 4.612, 10.375], [2.165, 5.422, 12.576], [1.67, 0.915, 8.698], [10.326, 1.927, 6.212], [8.086, 10.448, 8.328], [0.365, 3.508, 11.773], [4.215, 8.252, 10.201], [4.937, 9.008, 19.022], [1.484, 1.539, 20.022], [1.459, 4.922, 23.628], [1.327, 10.238, 17.472], [8.464, 6.367, 22.097], [10.475, 1.241, 17.94], [1.466, 9.11, 19.374], [10.139, 7.959, 19.356], [1.88, 5.482, 16.209], [6.354, 0.521, 18.175], [6.707, 2.532, 21.622], [10.26, 2.394, 19.504], [1.452, 2.479, 23.565], [5.486, 1.457, 15.782], [3.208, 3.774, 23.204], [1.446, 6.579, 19.883], [6.709, 3.781, 23.208], [10.237, 6.582, 17.844], [4.962, 10.173, 23.624], [3.312, 2.201, 19.401], [10.206, 7.774, 21.606], [3.195, 7.998, 19.363], [8.457, 1.549, 19.902], [2.958, 8.896, 17.199], [2.953, 7.175, 15.857], [4.749, 10.314, 17.22], [6.712, 0.001, 21.811], [8.465, 10.179, 23.622], [6.576, 2.366, 19.295], [3.212, 5.245, 21.812], [3.315, 6.524, 17.96], [6.737, 7.977, 19.536], [10.209, 0.0, 21.8], [7.722, 2.662, 17.522], [3.207, 2.524, 21.616], [6.636, 4.459, 19.093], [4.962, 1.116, 22.102], [10.212, 9.028, 23.19], [1.46, 1.113, 22.089], [10.201, 2.528, 21.61], [1.518, 7.985, 14.798], [4.899, 2.916, 18.192], [8.418, 6.614, 19.912], [8.46, 2.486, 23.574], [4.962, 6.364, 22.101], [7.776, 4.82, 15.829], [3.214, 9.027, 23.194], [6.722, 7.78, 21.615], [3.216, 7.773, 21.612], [3.214, 10.497, 21.804], [4.956, 4.925, 23.632], [0.681, 10.39, 15.604], [8.366, 9.158, 19.5], [1.462, 7.731, 23.56], [4.957, 1.35, 20.105], [1.388, 5.399, 18.142], [6.483, 3.335, 16.07], [8.472, 7.736, 23.572], [6.711, 5.252, 21.818], [10.147, 9.067, 17.577], [8.46, 1.12, 22.096], [1.461, 6.359, 22.093], [4.752, 4.972, 18.41], [4.955, 2.482, 23.578], [2.844, 4.128, 18.976], [4.967, 7.732, 23.57], [8.461, 4.93, 23.629], [10.211, 5.246, 21.808], [5.008, 6.544, 19.921], [6.717, 9.029, 23.2], [10.208, 3.776, 23.2], [1.463, 10.173, 23.615], [8.506, 3.297, 12.323], [9.857, 8.616, 15.245], [1.774, 10.088, 13.681], [8.4, 5.274, 17.911], [5.182, 4.817, 16.471], [4.208, 6.628, 14.455], [8.505, 0.22, 17.879], [7.951, 9.61, 16.156], [6.669, 5.93, 13.964], [10.332, 4.117, 18.601], [3.836, 6.862, 12.332], [5.966, 0.069, 13.626], [5.774, 8.052, 12.578], [5.056, 4.814, 12.491], [3.072, 0.884, 17.885], [2.871, 4.239, 14.36], [7.111, 7.348, 17.602], [7.743, 7.471, 15.037]]}, "structure_after_r2SCAN": {"cell_angstrom": [10.5, 10.5, 29.0], "elements": "Si O Si O O O O O O Si O O O O Si Si O Si O Si O O O O Si O Si Si O O Si O O Si Si Si O O O Si O Si O O O Si Si Si Si O O O O O O O O O O O Si Si O O Si O O Si O O O O O O O Hf Hf O O Hf O O O Hf O O Hf O Hf O O Hf O Hf O O Hf Hf O O Hf O O Hf O O O O Hf Hf Hf O O O O O Hf O Hf O O O O O O O O Hf Hf O O O Hf Hf Hf O O O O O O Hf Hf O Na Dy Dy Dy O O Dy O Dy O Dy O O O O Na O O", "tags": "000101000011010100011110011110011111011001010010000110010001110111100011112121111121212121212111112212112121222211122122222112111221221212221222111111111111111111", "positions_angstrom": [[9.522, 5.212, 6.59], [1.116, 10.161, 7.801], [8.882, 2.516, 6.583], [3.62, 0.421, 14.728], [2.77, 6.05, 5.758], [8.193, 6.154, 12.342], [8.828, 3.955, 5.806], [6.67, 3.954, 9.156], [2.35, 8.626, 5.876], [1.227, 9.735, 6.211], [1.985, 4.676, 10.065], [0.063, 6.278, 11.051], [7.623, 1.512, 6.316], [5.468, 9.122, 15.91], [9.323, 7.994, 6.53], [3.375, 4.493, 9.316], [2.025, 3.406, 5.495], [4.542, 7.228, 9.041], [2.175, 1.933, 7.546], [4.875, 1.245, 14.167], [9.565, 1.425, 11.638], [0.76, 1.782, 9.7], [1.705, 1.478, 12.169], [5.944, 7.46, 8.222], [6.15, 8.318, 6.842], [5.118, 10.458, 11.05], [1.131, 5.088, 11.387], [9.058, 8.798, 9.152], [2.88, 0.192, 9.584], [8.635, 5.38, 7.958], [1.447, 2.0, 6.089], [7.686, 10.04, 11.677], [6.142, 2.684, 11.25], [7.027, 8.702, 15.94], [8.933, 6.259, 10.942], [0.548, 2.086, 11.298], [1.71, 0.561, 5.368], [4.193, 3.143, 9.638], [4.414, 2.55, 13.264], [3.375, 7.465, 6.326], [9.518, 6.581, 5.748], [5.548, 3.522, 12.56], [7.717, 8.217, 6.422], [4.332, 5.789, 9.733], [3.365, 7.484, 7.951], [2.111, 4.739, 6.472], [3.687, 9.802, 10.663], [8.258, 4.146, 8.933], [6.875, 0.624, 7.482], [3.033, 4.495, 7.767], [9.944, 7.774, 8.036], [6.68, 3.696, 13.752], [10.054, 9.687, 12.966], [5.924, 9.937, 6.935], [8.842, 2.826, 8.181], [9.847, 9.677, 10.251], [4.935, 7.755, 5.871], [0.576, 4.932, 6.97], [10.242, 9.147, 5.842], [2.897, 9.211, 11.94], [9.275, 10.294, 11.694], [5.758, 2.704, 9.625], [5.98, 1.523, 8.475], [8.404, 7.551, 10.028], [6.157, 9.79, 12.172], [8.745, 4.697, 10.354], [2.139, 5.622, 12.489], [1.67, 0.915, 8.698], [10.326, 1.927, 6.212], [8.086, 10.448, 8.328], [0.342, 3.673, 11.708], [4.228, 8.305, 10.152], [4.974, 9.517, 18.776], [1.548, 2.078, 19.692], [1.52, 5.483, 23.305], [1.375, 10.739, 17.202], [8.525, 6.928, 21.775], [10.537, 1.758, 17.616], [1.498, 9.64, 19.104], [10.171, 8.474, 19.056], [1.986, 5.895, 15.974], [6.404, 0.967, 17.916], [6.768, 3.092, 21.299], [10.307, 2.896, 19.175], [1.513, 3.04, 23.242], [5.543, 1.803, 15.553], [3.268, 4.335, 22.881], [1.49, 7.104, 19.572], [6.77, 4.342, 22.885], [10.297, 7.108, 17.481], [5.023, 10.734, 23.301], [3.366, 2.715, 19.055], [10.266, 8.335, 21.284], [3.221, 8.518, 19.079], [8.524, 2.046, 19.605], [2.999, 9.364, 16.99], [3.066, 7.6, 15.65], [4.784, 10.744, 16.964], [6.773, 0.562, 21.488], [8.526, 10.74, 23.299], [6.649, 2.834, 19.005], [3.273, 5.806, 21.489], [3.373, 7.016, 17.705], [6.785, 8.521, 19.234], [10.269, 0.561, 21.478], [7.812, 3.05, 17.245], [3.268, 3.085, 21.293], [6.708, 4.927, 18.76], [5.023, 1.677, 21.779], [10.273, 9.589, 22.867], [1.52, 1.674, 21.766], [10.261, 3.089, 21.288], [1.563, 8.337, 14.665], [5.006, 3.406, 17.814], [8.491, 7.141, 19.601], [8.521, 3.047, 23.251], [5.023, 6.924, 21.778], [7.759, 5.208, 15.612], [3.274, 9.587, 22.871], [6.783, 8.34, 21.293], [3.276, 8.334, 21.289], [3.275, 11.058, 21.481], [5.017, 5.486, 23.309], [0.692, 10.784, 15.354], [8.411, 9.686, 19.187], [1.522, 8.292, 23.237], [4.997, 1.891, 19.784], [1.428, 5.893, 17.866], [6.456, 3.734, 15.906], [8.532, 8.296, 23.25], [6.772, 5.813, 21.496], [10.181, 9.585, 17.326], [8.52, 1.681, 21.773], [1.522, 6.92, 21.771], [4.819, 5.489, 18.101], [5.016, 3.042, 23.255], [2.931, 4.632, 18.643], [5.028, 8.293, 23.248], [8.522, 5.49, 23.306], [10.271, 5.807, 21.485], [5.086, 7.049, 19.611], [6.778, 9.59, 22.877], [10.268, 4.336, 22.877], [1.524, 10.734, 23.292], [8.582, 3.51, 12.41], [9.912, 8.914, 15.108], [1.826, 10.348, 13.529], [8.454, 5.774, 17.615], [5.202, 5.336, 16.164], [4.248, 6.975, 14.239], [8.545, 0.731, 17.531], [7.978, 10.012, 15.884], [6.644, 6.271, 13.818], [10.371, 4.634, 18.313], [3.823, 7.027, 12.171], [5.967, 0.317, 13.429], [5.831, 8.241, 12.45], [5.065, 5.04, 12.345], [3.13, 1.396, 17.553], [2.975, 4.59, 14.315], [7.151, 7.785, 17.342], [7.775, 7.843, 14.802]]}, "notes_on_the_results": {"known_limit": "Where our DFT code holds a lanthanide's 4f shell in the core, it uses pslibrary's PAW files with an added f projector. That projector was set by agreement with VASP, so a repeat in VASP isn't wholly independent. "}, "run_times": ["melt and quench of 2 cells with the learned potential PET-MAD, 64 runs (162 atoms): 2,286 to 7,151 s each on 4 vCPUs (AMD EPYC, Intel Xeon).", "r²SCAN relaxation in our DFT code, 127 runs (162 atoms): 120 to 1,140 s each on 16 vCPUs (AMD EPYC, Intel Xeon).", "HSE06 single point in our DFT code, 4 runs (162 atoms): 818 to 1,476 s each on 16 vCPUs (Intel Xeon)."]}